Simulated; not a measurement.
{"formula": "ScPdZn2", "space_group": "Fm-3m", "property": "orbital make-up of the electronic states", "method": {"name": "r²SCAN, with Löwdin's projections of the states", "program": "our DFT code", "known_error": "In our tests on 61 crystals, our DFT code and VASP agreed within 0.05 eV on a centre and 1 point on a share nine times in ten, but another choice of orbitals often changes a share by 10 to 60% of itself, and typically moves a centre by 0.1 eV, or by 0.3 for an early metal's d and 0.7 for a metal's p."}, "notes": ["Our DFT code projects the states on free atoms' orbitals, made orthogonal by Löwdin's method, and our own script averages over energy, so counts and shares are approximate.", "A shell's centre is the mean energy of the middle 80% of its filled states, over all its element's atoms, and its marks are the means around their 10% and 90% points. Its count includes its share of the bonds, so a formally empty shell has one too.", "In our tests against measurement (in arXiv:1505.05245 and arXiv:2007.11150), r²SCAN put the d states of Zn and Cd 1.6 to 3.2 eV too high.", "Energies are from the Fermi level, and states are counted down to −12 eV, or −17 for Sc 3d and Zn 3d. A shell may have gaps between its marks, so its centre is a mean and needn't be a level. Weight in a distant band can pull a mark far out, and the centre too.", "Densities of states are of both spins, and are converged to about 5%, except beside narrow peaks and in dips. Those at the Fermi level are averaged over about 0.1 eV, so beside a steep edge they take in its tail.", "The rest of the states lies in shells that aren't named, such as most elements' outer s, or in no orbital, as between the atoms. Most metals' empty p shells aren't projected on, so their neighbours' counts and shares take in part of that weight.", "The d shell of Sc is wide enough to take in part of the neighbours' states, so its weight in the filled states and at the Fermi level can be too high."], "structure": {"cell": {"a": 6.276}, "sites": [["Sc", "4a", 0, 0, 0], ["Pd", "4b", 0.5, 0.5, 0.5], ["Zn", "8c", 0.25, 0.25, 0.25]], "relaxed_in": "r²SCAN", "starting_structure": "a calculated one from the Open Quantum Materials Database"}, "values": {"filled_shells": {"Sc 3d": {"electrons_per_atom": 2.3, "centre_eV": -1.85, "lower_mark_eV": -5.7, "upper_mark_eV": -0.2}, "Pd 4d": {"electrons_per_atom": 9.4, "centre_eV": -3.21, "lower_mark_eV": -4.8, "upper_mark_eV": -2.1}, "Zn 3d": {"electrons_per_atom": 9.9, "centre_eV": -7.35, "lower_mark_eV": -7.6, "upper_mark_eV": -7.0}}, "states_at_the_fermi_level_per_eV_per_atom": 0.37, "mean_states_per_eV_per_atom_in_ranges_from_the_fermi_level": {"−1.5 to 0 eV": 0.52, "−0.3 to 0 eV": 0.5, "0 to 0.3 eV": 0.32, "0 to 1.5 eV": 0.37}, "shares_at_the_fermi_level_percent": {"Sc 3d": 59, "Pd 4d": 10, "Zn 3d": 1, "the rest": 30}, "states_at_the_fermi_level_per_eV_per_atom_of_its_element": {"Sc 3d": 0.88, "Pd 4d": 0.15, "Zn 3d": 0.008}}, "ground_state": {"method": "r²SCAN", "program": "our DFT code", "energy_above_hull_meV_per_atom": 32, "magnetic_order": "none"}, "notes_on_the_results": {"notes": ["Within 1.5 eV of the Fermi level the density of states, per eV and atom and averaged over about 0.1 eV, is highest (0.75) at −0.35 eV. It stays above half of that from −1.33 to −0.03 eV. Within 1.5 eV of the Fermi level it is lowest (0.30) at +0.45 eV.", "The remaining notes are on the crystal's structure and ground state.", "The crystal's relaxation began in space group I4/mmm with 4 atoms in the primitive cell, and ended within 0.03 Å of the higher symmetry of space group Fm-3m."]}, "run_times": {"this_property": ["Our DFT code, r²SCAN single point with density of states (4 atoms, 11×11×11 k-mesh, 21×21×21 k-mesh for the density of states): 30 s on 4 vCPUs (AMD EPYC)."]}}